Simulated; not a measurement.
{"formula": "YCrSb3", "space_group": "Pbcm", "property": "Mössbauer parameters", "of": {"nucleus": "121Sb"}, "method": {"name": "r²SCAN", "program": "dft", "known_error": "In our tests its isomer shifts missed 16 measured ones by 0.5 mm/s on average, and its quadrupole couplings missed 83 measured ones of various elements, three of them Sb's, by 10% in the median."}, "notes": ["The parameters are for atoms at rest. Velocities are for the γ ray of 37.13 keV. The coupling is eQVzz, for the ground level's tabulated quadrupole moment Q of −543 mb (Stone, IAEA, INDC(NDS)-0833, 2021). A site's number counts its element's sites in the structure's order.", "The hyperfine field rests on the calculated magnetic order, leaves out its orbital and dipolar parts, and isn't given as a value. At Sb in Pd₂MnSb it was 15% too large (Phys. Rev. C 13, OSTI 7362589).", "The isomer shift is against InSb, from the density at the nucleus by a straight line that is fitted to the measured shifts of 16 sites. In our tests that line put InSb itself at +0.47 mm/s, and not at zero. How well it ranks similar crystals hasn't been tested.", "Spin–orbit coupling is left out, which can move the gradients at and beside Sb. In our tests it moved some heavy elements' by next to nothing, and Bi's in Bi₂Se₃ by over half.", "The gradients are those of the magnetic state, whose order, uneven filling of the orbitals or slight distortion can give a site a gradient or an asymmetry that the structure's symmetry forbids.", "A range runs over a site's atoms, which the magnetic state makes differ.", "The remaining notes are on the crystal's structure and ground state.", "r²SCAN puts the magnetic metals Cr, Fe and Co too low in energy beside many of their compounds, so one that has been made can seem unstable, most of all where that element is among its competing phases.", "r²SCAN can give a metal moments that are too large, or that the real one lacks, and can choose the wrong order."], "caution": "The crystal's structure or ground state is in some doubt; see the notes after the results.", "structure": {"cell": {"a": 12.897, "b": 6.222, "c": 6.071}, "sites": [["Y", "4d", 0.1873, 0.0081, 0.25], ["Cr", "4c", 0.596, 0.25, 0], ["Sb", "4c", 0.9974, 0.25, 0], ["Sb", "4d", 0.27, 0.4976, 0.25], ["Sb", "4d", 0.4328, 0.11, 0.25]], "relaxed_in": "r²SCAN", "starting_structure": "a guess, made by putting other elements into another crystal's structure, and relaxing or resizing it with learned potentials"}, "values": {"sites": {"Sb1": {"isomer_shift_mm_per_s": -1.1, "quadrupole_coupling_mm_per_s": 14.66, "Vzz_1e21_V_per_m2": -33.4, "asymmetry": 0.04, "Vzz_axis": "along a", "contact_hyperfine_field_T": null}, "Sb2": {"isomer_shift_mm_per_s": 0.55, "quadrupole_coupling_mm_per_s": {"from": -10.44, "to": -8.28}, "Vzz_1e21_V_per_m2": {"from": 18.9, "to": 23.8}, "asymmetry": {"from": 0.04, "to": 0.1}, "contact_hyperfine_field_T": null}, "Sb3": {"isomer_shift_mm_per_s": {"from": -0.4, "to": -0.24}, "quadrupole_coupling_mm_per_s": {"from": -7.8, "to": 5.52}, "Vzz_1e21_V_per_m2": {"from": -12.6, "to": 17.8}, "asymmetry": {"from": 0.41, "to": 0.63}, "contact_hyperfine_field_T": null}}, "mean_isomer_shift_mm_per_s": -0.29}, "ground_state": {"method": "r²SCAN", "program": "dft", "energy_above_hull_meV_per_atom": 72, "magnetic_order": "antiferromagnetic"}, "notes_on_the_results": {"notes": ["At Sb1 the calculation gives a contact hyperfine field of size 2.8 T.", "At Sb2 the calculation gives a contact hyperfine field of size 0.0 to 9.5 T.", "At Sb3 the calculation gives a contact hyperfine field of size 0.0 to 33.0 T.", "By Löwdin's projections, Sb1's valence shell holds 1.66 s and 3.44 p electrons, of which the p orbital along the axis of Vzz holds 1.39 electrons, and the two across it 1.02 each on average; Sb2's valence shell holds 1.61 s and 3.74 p electrons, of which the p orbital along the axis of Vzz holds 1.09 electrons, and the two across it 1.33 each on average; Sb3's valence shell holds 1.65 s and 3.47 p electrons, of which the p orbital along the axis of Vzz holds 1.03 electrons, and the two across it 1.22 each on average. These counts move charge from anions to cations, so they compare only between sites with like neighbours, and to about 0.03 electron. In our tests such counts followed large changes of a gradient, but not always those of about 10%. In a few test crystals an s electron was worth about −19 mm/s of shift, and a p electron +1.", "The remaining notes are on the crystal's structure and ground state.", "In its magnetic order, a distortion shifts atoms by up to 0.08 Å, which is averaged out in the structure that is given."]}, "run_times": {"this_property": ["r²SCAN single point with electric field gradients, 2 runs (40 atoms, spin-polarised): 3.6 min (60 k-points) and 5.6 min (112 k-points) on 16 vCPUs (Intel Xeon).", "r²SCAN single point (40 atoms, 96 k-points, spin-polarised): 7.6 min on 16 vCPUs (Intel Xeon).", "Together these used 4.5 vCPU-hours."]}}